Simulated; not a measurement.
{"formula": "HfTa2Ru", "space_group": "Immm", "property": "Mössbauer parameters", "of": {"nucleus": "99Ru"}, "method": {"name": "r²SCAN", "program": "dft", "known_error": "In our tests its isomer shifts missed 11 measured ones by 0.06 mm/s on average, of a range of 1.9."}, "notes": ["The parameters are for atoms at rest. Velocities are for the γ ray of 89.4 keV. The coupling is eQVzz, for the excited level's tabulated quadrupole moment Q of +231 mb (Stone, IAEA, INDC(NDS)-0833, 2021).", "The isomer shift is against Ru metal, from the density at the nucleus by a straight line that is fitted to the measured shifts of 11 sites. Four of those are complex ions, which we calculated in salts of our own choice. We haven't compared this nucleus's calculated couplings with measured ones.", "Spin–orbit coupling is left out, which can move the gradients at and beside Hf and Ta. In our tests it moved some heavy elements' by next to nothing, and Bi's in Bi₂Se₃ by over half.", "Where the asymmetry is near 1, the signs and Vzz's axis say little."], "values": {"sites": {"Ru": {"isomer_shift_mm_per_s": -0.03, "quadrupole_coupling_mm_per_s": 0.41, "Vzz_1e21_V_per_m2": 5.3, "asymmetry": 0.95, "Vzz_axis": "along a"}}}, "structure": {"cell": {"a": 3.235, "b": 4.509, "c": 9.599}, "sites": [["Hf", "2a", 0, 0, 0], ["Ta", "4j", 0.5, 0, 0.2619], ["Ru", "2c", 0.5, 0.5, 0]], "relaxed_in": "r²SCAN", "starting_structure": "a calculated one from the Alexandria database"}, "ground_state": {"method": "r²SCAN", "program": "dft", "energy_above_hull_meV_per_atom": 74, "magnetic_order": "none"}, "notes_on_the_results": {"notes": ["By Löwdin's projections, Ru's d orbitals hold 7.34 electrons, and dxy + dx²−y² − (dxz + dyz)/2 − dz² is +0.01, with z along the axis of Vzz. These counts move charge from anions to cations, so they compare only between sites with like neighbours, and to about 0.03 electron. A positive imbalance makes Vzz more positive, but uneven p orbitals, which aren't counted, often outweigh it."]}, "run_times": {"this_property": ["r²SCAN single point with electric field gradients, 2 runs (4 atoms): 26 s (6,000 k-points) and 66 s (15,552 k-points) on 16 vCPUs (Intel Xeon).", "r²SCAN single point (4 atoms, 3,000 k-points): 62 s on 4 vCPUs (Intel Xeon).", "Together these used 29 vCPU-minutes."]}}